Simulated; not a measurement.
{"formula": "FeSi0.733Ti0.267", "space_group": "Pm-3m", "property": "random alloy", "of": {"alloy": "FeSi1-xTix", "x": 0.267}, "method": {"name": "r²SCAN on a special quasirandom cell of 60 atoms, at 0 K and without the entropy of mixing; the gap is HSE06's without spin–orbit coupling, from that cell's highest filled level to its lowest empty one", "program": "The DFT code, and icet 4.0 for the arrangement", "known_error": "In our tests on eight compounds of Cr, Fe, Co or Ni without moments, HSE06's gap was always wider than the measured one, by 0.5 to 2.3 eV, about as much as it lay above plain r²SCAN's."}, "notes": ["The gap is that of one small arrangement, whose outermost levels may lie on a few atoms, so it can differ in a larger cell.", "Neither end member was found to have moments, and the cell was calculated without spin.", "The distances are means over each shared site's 8 nearest atoms.", "r²SCAN puts the magnetic metals Cr, Fe and Co too low in energy beside many of their compounds, so one that has been made can seem unstable, most of all where that element is among its competing phases. In our tests, the formation energies of CoSb, Co₂P, Zr₂Co, HfCo₂, FeGe, FeSi and Cr₃Si lay about 0.1 to 0.2 eV per atom above measured ones, but those of Pt's alloys with Cr or Fe (CrPt₃, FePt, FePt₃ and Fe₃Pt) lay about as far below."], "caution": "Some of these results are doubtful; see the notes after them.", "values": {"band_gap_eV": 1.04, "mixing_energy_meV_per_atom": -110.1, "interaction_parameter_eV_per_shared_site": -1.126, "formation_energy_eV_per_atom": -0.368, "density_g_per_cm3": 6.89, "volume_Å3_per_atom": 10.75, "volume_above_vegards_law_percent": -0.3, "mean_nearest_neighbour_distances_Å": {"Fe–Si": 2.4, "Fe–Ti": 2.44}}, "structure": {"cell": {"a": 2.781}, "sites": [["Fe", "1a", 0, 0, 0], [{"Si": 0.733, "Ti": 0.267}, "1b", 0.5, 0.5, 0.5]], "relaxed_in": "r²SCAN", "starting_structure": "one between the relaxed FeSi and TiFe, both begun in the structure of FeSi, which is a calculated one from the Materials Cloud three-dimensional crystals database, as copied in the data set Massive Atomic Diversity"}, "ground_state": {"method": "r²SCAN", "program": "dft", "energy_above_hull_meV_per_atom": 53}, "notes_on_the_results": {"notes": ["Those differ slightly, which adds to the error of any difference between the runs, and can by itself fail a check.", "Among measured and predicted phases the hull is of TiFe4Si3 (P4/mmm) and Fe2TiSi (Fm-3m), and lies 163 meV per atom below the end members in this structure, from which the mixing energy is taken.", "The structure is the supercell's average, in FeSi's symmetry, and the atoms lie up to 0.09 Å from its sites. A learned potential took the relaxation's first steps, and DFT finished it.", "The formation energy is relative to ferromagnetic bcc Fe, diamond Si and ω-Ti (lower in r²SCAN than its usual form)."]}, "run_times": {"this_property": ["r²SCAN single point, 17 runs: from 2 s (2 atoms, 2,662 k-points, light settings) to 11 s (4 atoms, 1,728 k-points, spin-polarised, light settings) on 4 vCPUs (AMD EPYC), summing to 82 s.", "r²SCAN relaxation, 4 runs: from 4 s (2 atoms, 4,394 k-points, 6 steps) to 9 s (4 atoms, 9×9×9 k-mesh, spin-polarised, 7 steps) on 4 vCPUs (AMD EPYC), summing to 29 s.", "r²SCAN single point with band energies, 4 runs (2 atoms, 2,000 k-points): from 2 s (bands at 9 k-points) to 6 s (bands at 338 k-points) on 4 vCPUs (AMD EPYC), summing to 17 s.", "The learned potential PET-OMat, first guess at the structure, which DFT may not use (2 atoms): 10 s on 4 vCPUs (AMD EPYC).", "r²SCAN single point, 15 runs: from 3 s (2 atoms, 2,000 k-points, light settings) to 22 s (8 atoms, 500 k-points, spin-polarised, light settings) on 4 vCPUs (Intel Xeon), summing to 2.4 min.", "r²SCAN single point (60 atoms, 150 k-points): 3.9 min on 16 vCPUs (Intel Xeon).", "r²SCAN relaxation, 11 runs (2 atoms): from 4 s (1,372 k-points, 2 steps) to 28 s (8,788 k-points, spin-polarised, 8 steps) on 4 vCPUs (Intel Xeon), summing to 2.6 min.", "r²SCAN relaxation (60 atoms, 72 k-points, 4 steps): 3.4 min on 16 vCPUs (Intel Xeon).", "r²SCAN single point, 4 runs (2 atoms, spin-polarised): from 4 s (256 k-points) to 6 s (2,048 k-points, light settings) on 4 vCPUs (Intel Xeon), summing to 20 s.", "r²SCAN single point with band energies (2 atoms, 13×13×13 k-mesh, bands at 288 k-points): 5 s on 4 vCPUs (Intel Xeon).", "r²SCAN single point with band energies, 2 runs (60 atoms, 36 k-points): 2.3 min (bands at 30 k-points) and 5.2 min (bands at 124 k-points) on 16 vCPUs (Intel Xeon).", "The learned potential PET-MAD, relaxations of the shaken end members, with the choice of their supercell (60 atoms): 31 s on 4 vCPUs (AMD EPYC).", "icet and the learned potential PET-MAD, search for a special quasirandom structure, and its relaxation to start DFT from (60 atoms): 29 s on 4 vCPUs (AMD EPYC).", "HSE06 single point with band energies (60 atoms, 12 k-points, bands at 2 k-points): 2.2 min on 32 vCPUs (Intel Xeon).", "Together these used 5.7 vCPU-hours.", "Its runs, timed or not, include those on its pure end members."]}}